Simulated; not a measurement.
{"series": "ZrO2 with 2 X on cation sites, in a cell of 32 formula units, as a (001) film at 0% strain", "what_changes": "the element X", "about": "These values are gathered from the members' own records, and the series may have further members that aren't given here. A pair of members is compared in the methods that have both. The methods disagree on it if two put it in opposite orders, each by more than any stated margin, and it's otherwise too close to tell if one is within that margin. Signs are counted likewise. A percentage is null where the mean size is within the margin. Agreement between methods doesn't show that they're right.", "quantities": [{"quantity": "the monoclinic (P2₁/c) phase's energy over that of the polar phase in the film's named orientation, in meV per formula unit", "methods_and_checks": ["DFT, from structures that the learned potential PET-MAD proposed. Each semilocal functional has its own relaxations, and any other method is a single point on those of r²SCAN+rVV10. A film is a bulk cell, strained from its own composition's stress-free polar phase. This phase takes its lowest orientation on that plane in r²SCAN+rVV10, while the polar one that it's set against isn't turned. The other methods mostly keep that orientation, which needn't be their lowest. The nearest checks against measurements follow, for r²SCAN+rVV10. The tetragonal phase's energy over the monoclinic's at 0 K, against the heats of that change in hot HfO2 and ZrO2: 28% too high on 2 values (mark 30%); the change is 98% off. This missed our marks. Whether the dopants with which one lab found a high remanent polarisation (Y, La, Sr, Ba, Nd, Sm and Er) favour polar over monoclinic HfO2, at 6.25%, more than those with a low one (Al, Ga, In, Mg, Co and Ni): 42 of 42 pairs go the right way. This met our marks. The order within either group wasn't tested. Which way HfO2's phases move with more Y, Sr, Ba, Mg or Ce, against experiment: 5 of 6 go the right way. This met our marks. The wrong one is Mg's."], "members": [{"member": "Si", "note": "No value, as the polar phase distorted past our own limits for counting it as that phase, or changed its variant."}, {"member": "Ge", "r²SCAN+rVV10": -10.5, "r²SCAN": -19.2, "PBEsol": -30.6, "LDA": -23.2, "HSE06": -29.1}, {"member": "Ce", "r²SCAN+rVV10": -16.3, "r²SCAN": -29.8, "PBEsol": -33.8, "LDA": -20.8, "HSE06": -40.9}, {"member": "Ti", "r²SCAN+rVV10": -31.9, "r²SCAN": -42.8, "PBEsol": -49.7, "LDA": -38.8, "HSE06": -52.4}, {"member": "Sn", "r²SCAN+rVV10": -24.8, "r²SCAN": -36.4, "PBEsol": -41.3, "LDA": -30.2, "HSE06": -46.3}], "agreement": {"margin": 2.0, "all methods": {"on_each_member's_sign": {"agree": 4, "disagree": 0}, "on_each_pair's_order": {"agree": 5, "disagree": 1}}, "r²SCAN against r²SCAN+rVV10": {"on_each_member's_sign": {"agree": 4, "disagree": 0}, "on_each_pair's_order": {"agree": 6, "disagree": 0}, "mean_difference": -11.2, "mean_absolute_difference_as_percent_of_the_mean_size": 53.5, "mean_absolute_difference_in_changes_between_members_as_percent_of_their_mean_size": 20.8}, "PBEsol against r²SCAN+rVV10": {"on_each_member's_sign": {"agree": 4, "disagree": 0}, "on_each_pair's_order": {"agree": 6, "disagree": 0}, "mean_difference": -18.0, "mean_absolute_difference_as_percent_of_the_mean_size": 86.1, "mean_absolute_difference_in_changes_between_members_as_percent_of_their_mean_size": 15.3}, "LDA against r²SCAN+rVV10": {"on_each_member's_sign": {"agree": 4, "disagree": 0}, "on_each_pair's_order": {"agree": 5, "disagree": 1}, "mean_difference": -7.37, "mean_absolute_difference_as_percent_of_the_mean_size": 35.3, "mean_absolute_difference_in_changes_between_members_as_percent_of_their_mean_size": 35.9}, "HSE06 against r²SCAN+rVV10": {"on_each_member's_sign": {"agree": 4, "disagree": 0}, "on_each_pair's_order": {"agree": 6, "disagree": 0}, "mean_difference": -21.3, "mean_absolute_difference_as_percent_of_the_mean_size": 102.0, "mean_absolute_difference_in_changes_between_members_as_percent_of_their_mean_size": 26.1}}}, {"quantity": "the tetragonal (P4₂/nmc) phase's energy over that of the polar phase in the film's named orientation, in meV per formula unit", "methods_and_checks": ["DFT, from structures that the learned potential PET-MAD proposed. Each semilocal functional has its own relaxations, and any other method is a single point on those of r²SCAN+rVV10. A film is a bulk cell, strained from its own composition's stress-free polar phase. This phase takes its lowest orientation on that plane in r²SCAN+rVV10, while the polar one that it's set against isn't turned. The other methods mostly keep that orientation, which needn't be their lowest. The nearest checks against measurements follow, for r²SCAN+rVV10. The tetragonal phase's energy over the monoclinic's at 0 K, against the heats of that change in hot HfO2 and ZrO2: 28% too high on 2 values (mark 30%); the change is 98% off. This missed our marks. Whether the dopants with which one lab found a high remanent polarisation (Y, La, Sr, Ba, Nd, Sm and Er) favour polar over monoclinic HfO2, at 6.25%, more than those with a low one (Al, Ga, In, Mg, Co and Ni): 42 of 42 pairs go the right way. This met our marks. The order within either group wasn't tested. Which way HfO2's phases move with more Y, Sr, Ba, Mg or Ce, against experiment: 5 of 6 go the right way. This met our marks. The wrong one is Mg's."], "members": [{"member": "Si", "note": "No value, as the polar phase distorted past our own limits for counting it as that phase, or changed its variant."}, {"member": "Ge", "note": "Its own record lists a doubt. Of the Hf and Zr that could have eight bonds in the tetragonal cell, fewer keep them in r²SCAN (53%) than in r²SCAN+rVV10 (80%). So that cell has distorted there, and part of the difference between the functionals is one of structure.", "r²SCAN+rVV10": -11.5, "PBEsol": -6.1, "LDA": -16.4, "HSE06": -8.3}, {"member": "Ce", "r²SCAN+rVV10": 22.3, "r²SCAN": 25.3, "PBEsol": 21.6, "LDA": 9.4, "HSE06": 27.8}, {"member": "Ti", "r²SCAN+rVV10": 20.4, "r²SCAN": 20.7, "PBEsol": 21.8, "LDA": 16.3, "HSE06": 19.6}, {"member": "Sn", "r²SCAN+rVV10": 28.5, "r²SCAN": 29.9, "PBEsol": 28.3, "LDA": 19.3, "HSE06": 30.1}]}, {"quantity": "the best-oriented polar phase's energy over that of the polar phase in the film's named orientation, in meV per formula unit", "methods_and_checks": ["DFT, from structures that the learned potential PET-MAD proposed. Each semilocal functional has its own relaxations, and any other method is a single point on those of r²SCAN+rVV10. A film is a bulk cell, strained from its own composition's stress-free polar phase. This phase takes its lowest orientation on that plane in r²SCAN+rVV10, while the polar one that it's set against isn't turned. The other methods mostly keep that orientation, which needn't be their lowest. The nearest checks against measurements follow, for r²SCAN+rVV10. The tetragonal phase's energy over the monoclinic's at 0 K, against the heats of that change in hot HfO2 and ZrO2: 28% too high on 2 values (mark 30%); the change is 98% off. This missed our marks. Whether the dopants with which one lab found a high remanent polarisation (Y, La, Sr, Ba, Nd, Sm and Er) favour polar over monoclinic HfO2, at 6.25%, more than those with a low one (Al, Ga, In, Mg, Co and Ni): 42 of 42 pairs go the right way. This met our marks. The order within either group wasn't tested. Which way HfO2's phases move with more Y, Sr, Ba, Mg or Ce, against experiment: 5 of 6 go the right way. This met our marks. The wrong one is Mg's."], "members": [{"member": "Si", "note": "No value, as the polar phase distorted past our own limits for counting it as that phase, or changed its variant."}, {"member": "Ge", "r²SCAN+rVV10": 0.0, "r²SCAN": 0.0, "PBEsol": 0.0, "LDA": 0.0, "HSE06": 0.0}, {"member": "Ce", "r²SCAN+rVV10": 0.0, "r²SCAN": 0.0, "PBEsol": 0.0, "LDA": 0.0, "HSE06": 0.0}, {"member": "Ti", "r²SCAN+rVV10": 0.0, "r²SCAN": 0.0, "PBEsol": 0.0, "LDA": 0.0, "HSE06": 0.0}, {"member": "Sn", "r²SCAN+rVV10": 0.0, "r²SCAN": 0.0, "PBEsol": 0.0, "LDA": 0.0, "HSE06": 0.0}], "agreement": {"margin": 2.0, "all methods": {"on_each_member's_sign": {"agree": 0, "disagree": 0, "too_close_to_tell": 4}, "on_each_pair's_order": {"agree": 0, "disagree": 0, "too_close_to_tell": 6}}, "r²SCAN against r²SCAN+rVV10": {"on_each_member's_sign": {"agree": 0, "disagree": 0, "too_close_to_tell": 4}, "on_each_pair's_order": {"agree": 0, "disagree": 0, "too_close_to_tell": 6}, "mean_difference": 0.0, "mean_absolute_difference_as_percent_of_the_mean_size": null, "mean_absolute_difference_in_changes_between_members_as_percent_of_their_mean_size": null}, "PBEsol against r²SCAN+rVV10": {"on_each_member's_sign": {"agree": 0, "disagree": 0, "too_close_to_tell": 4}, "on_each_pair's_order": {"agree": 0, "disagree": 0, "too_close_to_tell": 6}, "mean_difference": 0.0, "mean_absolute_difference_as_percent_of_the_mean_size": null, "mean_absolute_difference_in_changes_between_members_as_percent_of_their_mean_size": null}, "LDA against r²SCAN+rVV10": {"on_each_member's_sign": {"agree": 0, "disagree": 0, "too_close_to_tell": 4}, "on_each_pair's_order": {"agree": 0, "disagree": 0, "too_close_to_tell": 6}, "mean_difference": 0.0, "mean_absolute_difference_as_percent_of_the_mean_size": null, "mean_absolute_difference_in_changes_between_members_as_percent_of_their_mean_size": null}, "HSE06 against r²SCAN+rVV10": {"on_each_member's_sign": {"agree": 0, "disagree": 0, "too_close_to_tell": 4}, "on_each_pair's_order": {"agree": 0, "disagree": 0, "too_close_to_tell": 6}, "mean_difference": 0.0, "mean_absolute_difference_as_percent_of_the_mean_size": null, "mean_absolute_difference_in_changes_between_members_as_percent_of_their_mean_size": null}}}, {"quantity": "the polar phase's gap, in eV", "methods_and_checks": ["DFT, from structures that the learned potential PET-MAD proposed. Each semilocal functional has its own relaxations, and any other method is a single point on those of r²SCAN+rVV10. A film is a bulk cell, strained from its own composition's stress-free polar phase. The gap counts a defect's level. The nearest checks against measurements follow. The HSE06 gap, against a film of Hf0.5Zr0.5O2: 6% too high on 1 value (mark 10%). This met our marks."], "members": [{"member": "Si", "note": "No value, as the polar phase distorted past our own limits for counting it as that phase, or changed its variant."}, {"member": "Ge", "r²SCAN+rVV10": 4.3, "r²SCAN": 4.33, "PBEsol": 3.67, "LDA": 3.68, "HSE06": 5.44}, {"member": "Ce", "r²SCAN+rVV10": 2.37, "r²SCAN": 2.33, "PBEsol": 2.09, "LDA": 2.15, "HSE06": 3.98}, {"member": "Ti", "r²SCAN+rVV10": 3.42, "r²SCAN": 3.43, "PBEsol": 3.03, "LDA": 3.04, "HSE06": 4.68}, {"member": "Sn", "r²SCAN+rVV10": 4.2, "r²SCAN": 4.21, "PBEsol": 3.56, "LDA": 3.61, "HSE06": 5.3}], "agreement": {"margin": 0.03, "all methods": {"on_each_member's_sign": {"agree": 4, "disagree": 0}, "on_each_pair's_order": {"agree": 6, "disagree": 0}}, "r²SCAN against r²SCAN+rVV10": {"on_each_member's_sign": {"agree": 4, "disagree": 0}, "on_each_pair's_order": {"agree": 6, "disagree": 0}, "mean_difference": 0.0025, "mean_absolute_difference_as_percent_of_the_mean_size": 0.6, "mean_absolute_difference_in_changes_between_members_as_percent_of_their_mean_size": 3.2}, "PBEsol against r²SCAN+rVV10": {"on_each_member's_sign": {"agree": 4, "disagree": 0}, "on_each_pair's_order": {"agree": 6, "disagree": 0}, "mean_difference": -0.485, "mean_absolute_difference_as_percent_of_the_mean_size": 13.6, "mean_absolute_difference_in_changes_between_members_as_percent_of_their_mean_size": 20.1}, "LDA against r²SCAN+rVV10": {"on_each_member's_sign": {"agree": 4, "disagree": 0}, "on_each_pair's_order": {"agree": 6, "disagree": 0}, "mean_difference": -0.453, "mean_absolute_difference_as_percent_of_the_mean_size": 12.7, "mean_absolute_difference_in_changes_between_members_as_percent_of_their_mean_size": 21.5}, "HSE06 against r²SCAN+rVV10": {"on_each_member's_sign": {"agree": 4, "disagree": 0}, "on_each_pair's_order": {"agree": 6, "disagree": 0}, "mean_difference": 1.28, "mean_absolute_difference_as_percent_of_the_mean_size": 35.8, "mean_absolute_difference_in_changes_between_members_as_percent_of_their_mean_size": 25.1}}}, {"quantity": "the barrier to uniform reversal by the tetragonal structure, in meV per formula unit", "methods_and_checks": ["DFT, from structures that the learned potential PET-MAD proposed. Each semilocal functional has its own relaxations, and any other method is a single point on those of r²SCAN+rVV10. A film is a bulk cell, strained from its own composition's stress-free polar phase. A barrier is its top over the starting state, so it leaves out the larger climb from any lower structure on the way. Barriers have no measured values. The nearest checks against measurements follow, for r²SCAN+rVV10. The steepest slope of a uniform reversal's energy against its polarisation, on the route where it's least, against the coercive fields along c of (111) HfO2 films with Ce, Y or Zr: 7.7 times as large on 5 values (mark 50%). This missed our marks. Films switch by nuclei and moving walls."], "members": [{"member": "Si", "note": "No value, as the polar phase distorted past our own limits for counting it as that phase, or changed its variant."}, {"member": "Ge", "r²SCAN+rVV10": 21.7, "r²SCAN": 20.0, "PBEsol": 23.3, "LDA": 22.7, "HSE06": 18.6}, {"member": "Ce", "r²SCAN+rVV10": 34.5, "r²SCAN": 33.7, "PBEsol": 33.2, "LDA": 30.0, "HSE06": 33.6}, {"member": "Ti", "r²SCAN+rVV10": 41.2, "r²SCAN": 39.0, "PBEsol": 41.5, "LDA": 41.0, "HSE06": 38.1}, {"member": "Sn", "r²SCAN+rVV10": 43.0, "r²SCAN": 42.9, "PBEsol": 40.7, "LDA": 38.3, "HSE06": 40.9}], "agreement": {"margin": 2.0, "all methods": {"on_each_member's_sign": {"agree": 4, "disagree": 0}, "on_each_pair's_order": {"agree": 5, "disagree": 1}}, "r²SCAN against r²SCAN+rVV10": {"on_each_member's_sign": {"agree": 4, "disagree": 0}, "on_each_pair's_order": {"agree": 5, "disagree": 0, "too_close_to_tell": 1}, "mean_difference": -1.2, "mean_absolute_difference_as_percent_of_the_mean_size": 3.4, "mean_absolute_difference_in_changes_between_members_as_percent_of_their_mean_size": 10.2}, "PBEsol against r²SCAN+rVV10": {"on_each_member's_sign": {"agree": 4, "disagree": 0}, "on_each_pair's_order": {"agree": 5, "disagree": 0, "too_close_to_tell": 1}, "mean_difference": -0.425, "mean_absolute_difference_as_percent_of_the_mean_size": 3.9, "mean_absolute_difference_in_changes_between_members_as_percent_of_their_mean_size": 18.8}, "LDA against r²SCAN+rVV10": {"on_each_member's_sign": {"agree": 4, "disagree": 0}, "on_each_pair's_order": {"agree": 5, "disagree": 0, "too_close_to_tell": 1}, "mean_difference": -2.1, "mean_absolute_difference_as_percent_of_the_mean_size": 7.4, "mean_absolute_difference_in_changes_between_members_as_percent_of_their_mean_size": 30.3}, "HSE06 against r²SCAN+rVV10": {"on_each_member's_sign": {"agree": 4, "disagree": 0}, "on_each_pair's_order": {"agree": 5, "disagree": 0, "too_close_to_tell": 1}, "mean_difference": -2.3, "mean_absolute_difference_as_percent_of_the_mean_size": 6.6, "mean_absolute_difference_in_changes_between_members_as_percent_of_their_mean_size": 10.8}}}, {"quantity": "the barrier to uniform reversal across the cation planes, in meV per formula unit", "methods_and_checks": ["DFT, from structures that the learned potential PET-MAD proposed. Each semilocal functional has its own relaxations, and any other method is a single point on those of r²SCAN+rVV10. A film is a bulk cell, strained from its own composition's stress-free polar phase. A barrier is its top over the starting state, so it leaves out the larger climb from any lower structure on the way. Barriers have no measured values. The nearest checks against measurements follow, for r²SCAN+rVV10. The steepest slope of a uniform reversal's energy against its polarisation, on the route where it's least, against the coercive fields along c of (111) HfO2 films with Ce, Y or Zr: 7.7 times as large on 5 values (mark 50%). This missed our marks. Films switch by nuclei and moving walls."], "members": [{"member": "Si", "note": "No value, as the polar phase distorted past our own limits for counting it as that phase, or changed its variant."}, {"member": "Ge", "r²SCAN+rVV10": 150.7, "r²SCAN": 171.5, "PBEsol": 149.4, "LDA": 138.4, "HSE06": 194.4}, {"member": "Ce", "r²SCAN+rVV10": 132.0, "r²SCAN": 145.5, "PBEsol": 137.5, "LDA": 134.2, "HSE06": 166.5}, {"member": "Ti", "r²SCAN+rVV10": 120.7, "r²SCAN": 136.2, "PBEsol": 124.8, "LDA": 119.6, "HSE06": 155.6}, {"member": "Sn", "r²SCAN+rVV10": 131.9, "r²SCAN": 146.9, "PBEsol": 136.9, "LDA": 131.9, "HSE06": 167.8}], "agreement": {"margin": 2.0, "all methods": {"on_each_member's_sign": {"agree": 4, "disagree": 0}, "on_each_pair's_order": {"agree": 5, "disagree": 0, "too_close_to_tell": 1}}, "r²SCAN against r²SCAN+rVV10": {"on_each_member's_sign": {"agree": 4, "disagree": 0}, "on_each_pair's_order": {"agree": 5, "disagree": 0, "too_close_to_tell": 1}, "mean_difference": 16.2, "mean_absolute_difference_as_percent_of_the_mean_size": 12.1, "mean_absolute_difference_in_changes_between_members_as_percent_of_their_mean_size": 24.9}, "PBEsol against r²SCAN+rVV10": {"on_each_member's_sign": {"agree": 4, "disagree": 0}, "on_each_pair's_order": {"agree": 5, "disagree": 0, "too_close_to_tell": 1}, "mean_difference": 3.33, "mean_absolute_difference_as_percent_of_the_mean_size": 3.0, "mean_absolute_difference_in_changes_between_members_as_percent_of_their_mean_size": 23.6}, "LDA against r²SCAN+rVV10": {"on_each_member's_sign": {"agree": 4, "disagree": 0}, "on_each_pair's_order": {"agree": 5, "disagree": 0, "too_close_to_tell": 1}, "mean_difference": -2.8, "mean_absolute_difference_as_percent_of_the_mean_size": 2.9, "mean_absolute_difference_in_changes_between_members_as_percent_of_their_mean_size": 49.5}, "HSE06 against r²SCAN+rVV10": {"on_each_member's_sign": {"agree": 4, "disagree": 0}, "on_each_pair's_order": {"agree": 5, "disagree": 0, "too_close_to_tell": 1}, "mean_difference": 37.2, "mean_absolute_difference_as_percent_of_the_mean_size": 27.8, "mean_absolute_difference_in_changes_between_members_as_percent_of_their_mean_size": 31.7}}}, {"quantity": "the barrier on the lowest free path found, in meV per formula unit", "methods_and_checks": ["DFT, from structures that the learned potential PET-MAD proposed. Each semilocal functional has its own relaxations, and any other method is a single point on those of r²SCAN+rVV10. A film is a bulk cell, strained from its own composition's stress-free polar phase. A barrier is its top over the starting state, so it leaves out the larger climb from any lower structure on the way. On a free path the rows of atoms needn't reverse in step, so its barrier depends on the cell's size. The main method is r²SCAN+rVV10. The other methods have only the saddle that is highest in the main one. Barriers have no measured values. The nearest checks against measurements follow, for r²SCAN+rVV10. The steepest slope of a uniform reversal's energy against its polarisation, on the route where it's least, against the coercive fields along c of (111) HfO2 films with Ce, Y or Zr: 7.7 times as large on 5 values (mark 50%). This missed our marks. Films switch by nuclei and moving walls."], "members": [{"member": "Si", "note": "No value, as the polar phase distorted past our own limits for counting it as that phase, or changed its variant."}, {"member": "Ge", "r²SCAN+rVV10": 6.5, "r²SCAN": 6.0, "PBEsol": 9.4, "LDA": 7.4, "HSE06": 5.7}, {"member": "Ce", "r²SCAN+rVV10": 32.3, "r²SCAN": 31.7, "PBEsol": 31.1, "LDA": 27.6, "HSE06": 31.5}, {"member": "Ti", "r²SCAN+rVV10": 28.2, "r²SCAN": 25.4, "PBEsol": 29.4, "LDA": 30.5, "HSE06": 23.0}, {"member": "Sn", "r²SCAN+rVV10": 35.0, "r²SCAN": 33.0, "PBEsol": 35.0, "LDA": 34.1, "HSE06": 31.4}], "agreement": {"margin": 2.0, "all methods": {"on_each_member's_sign": {"agree": 4, "disagree": 0}, "on_each_pair's_order": {"agree": 4, "disagree": 1, "too_close_to_tell": 1}}, "r²SCAN against r²SCAN+rVV10": {"on_each_member's_sign": {"agree": 4, "disagree": 0}, "on_each_pair's_order": {"agree": 5, "disagree": 0, "too_close_to_tell": 1}, "mean_difference": -1.47, "mean_absolute_difference_as_percent_of_the_mean_size": 5.8, "mean_absolute_difference_in_changes_between_members_as_percent_of_their_mean_size": 9.3}, "PBEsol against r²SCAN+rVV10": {"on_each_member's_sign": {"agree": 4, "disagree": 0}, "on_each_pair's_order": {"agree": 5, "disagree": 0, "too_close_to_tell": 1}, "mean_difference": 0.725, "mean_absolute_difference_as_percent_of_the_mean_size": 5.2, "mean_absolute_difference_in_changes_between_members_as_percent_of_their_mean_size": 15.1}, "LDA against r²SCAN+rVV10": {"on_each_member's_sign": {"agree": 4, "disagree": 0}, "on_each_pair's_order": {"agree": 5, "disagree": 1}, "mean_difference": -0.6, "mean_absolute_difference_as_percent_of_the_mean_size": 8.6, "mean_absolute_difference_in_changes_between_members_as_percent_of_their_mean_size": 25.4}, "HSE06 against r²SCAN+rVV10": {"on_each_member's_sign": {"agree": 4, "disagree": 0}, "on_each_pair's_order": {"agree": 5, "disagree": 0, "too_close_to_tell": 1}, "mean_difference": -2.6, "mean_absolute_difference_as_percent_of_the_mean_size": 10.2, "mean_absolute_difference_in_changes_between_members_as_percent_of_their_mean_size": 17.9}}}, {"quantity": "the polarisation that reverses by the tetragonal structure, in μC/cm²", "methods_and_checks": ["DFT, from structures that the learned potential PET-MAD proposed. Each semilocal functional has its own relaxations, and any other method is a single point on those of r²SCAN+rVV10. A film is a bulk cell, strained from its own composition's stress-free polar phase. The nearest checks against measurements follow, for r²SCAN+rVV10. The polarisation by the tetragonal route, against spontaneous ones inferred from Y-doped HfO2 films: 12% off on 3 values (mark 20%). This met our marks. That polarisation, against √3 times the remanent one of (111) HfO2 films with Ce, Y or Zr: 2.1 times as large on 5 values (mark 20%); the changes are 46% off; 2 of 2 go the right way. This missed our marks. A remanent value counts only the part of a film that is polar and switches."], "members": [{"member": "Si", "note": "No value, as the polar phase distorted past our own limits for counting it as that phase, or changed its variant."}, {"member": "Ge", "r²SCAN+rVV10": 43.4, "r²SCAN": 40.6, "PBEsol": 45.0, "LDA": 47.8}, {"member": "Ce", "r²SCAN+rVV10": 50.9, "r²SCAN": 48.8, "PBEsol": 51.4, "LDA": 53.1}, {"member": "Ti", "r²SCAN+rVV10": 52.6, "r²SCAN": 49.0, "PBEsol": 53.7, "LDA": 56.8}, {"member": "Sn", "r²SCAN+rVV10": 51.7, "r²SCAN": 48.6, "PBEsol": 52.4, "LDA": 54.9}], "agreement": {"margin": 0.3, "all methods": {"on_each_member's_sign": {"agree": 4, "disagree": 0}, "on_each_pair's_order": {"agree": 4, "disagree": 0, "too_close_to_tell": 2}}, "r²SCAN against r²SCAN+rVV10": {"on_each_member's_sign": {"agree": 4, "disagree": 0}, "on_each_pair's_order": {"agree": 4, "disagree": 0, "too_close_to_tell": 2}, "mean_difference": -2.9, "mean_absolute_difference_as_percent_of_the_mean_size": 5.8, "mean_absolute_difference_in_changes_between_members_as_percent_of_their_mean_size": 16.9}, "PBEsol against r²SCAN+rVV10": {"on_each_member's_sign": {"agree": 4, "disagree": 0}, "on_each_pair's_order": {"agree": 6, "disagree": 0}, "mean_difference": 0.975, "mean_absolute_difference_as_percent_of_the_mean_size": 2.0, "mean_absolute_difference_in_changes_between_members_as_percent_of_their_mean_size": 13.0}, "LDA against r²SCAN+rVV10": {"on_each_member's_sign": {"agree": 4, "disagree": 0}, "on_each_pair's_order": {"agree": 6, "disagree": 0}, "mean_difference": 3.5, "mean_absolute_difference_as_percent_of_the_mean_size": 7.0, "mean_absolute_difference_in_changes_between_members_as_percent_of_their_mean_size": 26.8}}}, {"quantity": "the polarisation that reverses across the cation planes, in μC/cm²", "methods_and_checks": ["DFT, from structures that the learned potential PET-MAD proposed. Each semilocal functional has its own relaxations, and any other method is a single point on those of r²SCAN+rVV10. A film is a bulk cell, strained from its own composition's stress-free polar phase. The nearest checks against measurements follow, for r²SCAN+rVV10. The polarisation by the tetragonal route, against spontaneous ones inferred from Y-doped HfO2 films: 12% off on 3 values (mark 20%). This met our marks. That polarisation, against √3 times the remanent one of (111) HfO2 films with Ce, Y or Zr: 2.1 times as large on 5 values (mark 20%); the changes are 46% off; 2 of 2 go the right way. This missed our marks. A remanent value counts only the part of a film that is polar and switches."], "members": [{"member": "Si", "note": "No value, as the polar phase distorted past our own limits for counting it as that phase, or changed its variant."}, {"member": "Ge", "r²SCAN+rVV10": 77.2, "r²SCAN": 79.3, "PBEsol": 76.1, "LDA": 75.4}, {"member": "Ce", "r²SCAN+rVV10": 68.3, "r²SCAN": 69.8, "PBEsol": 68.4, "LDA": 68.5}, {"member": "Ti", "r²SCAN+rVV10": 68.5, "r²SCAN": 71.4, "PBEsol": 67.9, "LDA": 66.7}, {"member": "Sn", "r²SCAN+rVV10": 68.6, "r²SCAN": 71.0, "PBEsol": 68.3, "LDA": 67.7}], "agreement": {"margin": 0.3, "all methods": {"on_each_member's_sign": {"agree": 4, "disagree": 0}, "on_each_pair's_order": {"agree": 3, "disagree": 3}}, "r²SCAN against r²SCAN+rVV10": {"on_each_member's_sign": {"agree": 4, "disagree": 0}, "on_each_pair's_order": {"agree": 3, "disagree": 0, "too_close_to_tell": 3}, "mean_difference": 2.23, "mean_absolute_difference_as_percent_of_the_mean_size": 3.1, "mean_absolute_difference_in_changes_between_members_as_percent_of_their_mean_size": 16.8}, "PBEsol against r²SCAN+rVV10": {"on_each_member's_sign": {"agree": 4, "disagree": 0}, "on_each_pair's_order": {"agree": 3, "disagree": 0, "too_close_to_tell": 3}, "mean_difference": -0.475, "mean_absolute_difference_as_percent_of_the_mean_size": 0.7, "mean_absolute_difference_in_changes_between_members_as_percent_of_their_mean_size": 14.6}, "LDA against r²SCAN+rVV10": {"on_each_member's_sign": {"agree": 4, "disagree": 0}, "on_each_pair's_order": {"agree": 3, "disagree": 0, "too_close_to_tell": 3}, "mean_difference": -1.07, "mean_absolute_difference_as_percent_of_the_mean_size": 1.7, "mean_absolute_difference_in_changes_between_members_as_percent_of_their_mean_size": 25.7}}}]}